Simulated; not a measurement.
{"title": "A matched pair for the selective deposition of Al₂O₃: AlMe₂(OiPr), with SiMe₃(NMe₂) as the inhibitor, on Cu(111) and on SiO₂", "precursor": "AlMe₂(OiPr) [isopropoxodimethylaluminium]", "inhibitor": "SiMe₃(NMe₂) [(dimethylamino)trimethylsilane]", "co-reactant": "H₂O [water]", "series": ["Selective deposition: each precursor, after SiMe₃(NMe₂) [(dimethylamino)trimethylsilane], on two surfaces. The first is bare Cu(111), and the second is amorphous SiO₂ with 4.1 OH per nm²", "Selective deposition: AlMe₂(OiPr) [isopropoxodimethylaluminium], after each inhibitor, on two surfaces. The first is bare Cu(111), and the second is amorphous SiO₂ with 4.1 OH per nm²"], "method": "Plane-wave PAW DFT, on periodic slabs. Learned potentials quenched any glass and proposed the poses and paths, and r²SCAN+rVV10 refined the lowest, so it gives the structures, bond lengths and charges. The other functionals' energies are single points on those structures, with hybrids only where the slab has a gap. A lower pose or path may exist, and only a few sorts of first reaction were searched. On a layer those were up to three sorts at what is left of the surface, and one attack on the inhibitor.", "known_errors": "Such calculations failed our test of whether they predict a measured selectivity. A kinetic rule, which we fixed beforehand, turned their energies into a call of growth on one surface, on the other, or with no selectivity. It was right for 22 of 50 published cases (44%), where always saying “no selectivity” is right for 25. Of the 25 selective cases it got 6 and had 3 backwards, and it called 9 of the other 25 selective. Where all the functionals agreed it was right for 19 of 38. On 24 further cases it got 11, as does that same guess. This tests the slabs, the energies and that rule together, and says nothing of any one energy's accuracy. The simpler comparisons of rates that are given here weren't tested themselves, and neither they nor the methods' agreement should be read as a forecast of whether or where a film grows. Each surface is one small, ideal patch, which is taken to stay as it is. A rate is that of the most reactive site that was found, however scarce, so a face with few such sites can seem as reactive as one with many. Steps, grain boundaries, dirt, later reactions, the precursor's decomposition in the gas and the growth of nuclei are left out, so a ratio of first steps' rates isn't a film's selectivity. This method's transition states missed our check against measurements: r²SCAN+rVV10 put 18 of 19, mostly of small molecules on silicon and metals, lower against the gas than experiments do, and was off by 0.38 eV on average (76% of their mean size, or 3.7 decades in a rate at 250 °C), and rev-vdW-DF2 by 0.30 eV (59%). A second check judged r²SCAN+rVV10's mean errors by pass marks that we fixed beforehand. Its measurements are mostly of small molecules, and its desorptions mostly of weakly bound ones, near 200 K. The 55 free-energy barriers to desorption from metals were 22% off, mostly too high, which passes, but is no better than guessing one value for all (rev-vdW-DF2 was 30% off, mostly too low, and misses). Without Au and Ag r²SCAN+rVV10's error is 32%, which would miss. The 31 on bare oxides and graphite were 18% off, which passes (rev-vdW-DF2 was 29% off, and misses). The 20 prefactors of desorption were 1.5 decades off, mostly too high, which only just passes, but is no better than guessing one value for all. The 16 free-energy barriers to a first reaction on metals were 26% off, mostly too low, which misses (rev-vdW-DF2 was 26% off, mostly too low, and misses). The 14 free-energy barriers to a layer's decomposition on metals were 51% off, mostly too high, which misses, and is no better than guessing one value for all (rev-vdW-DF2 was 50% off, and misses). The worst was four times too high, in a perfect layer that left its fragments no free site, and 3 more layers gave no value. The 10 chances that a precursor reacts at a collision were 4.2 decades off, too high in 8, which misses, and is no better than guessing one value for all (rev-vdW-DF2 was 4.0 decades off, too high in 8, and misses). About half of those references are our estimates from the dose that saturates a face, whereas the calculation is for its best site. The 12 chances that H₂ or CH₄ reacts at a collision with a metal were 1.6 decades off, too high in 12, which passes (rev-vdW-DF2 was 1.0 decades off, too high in 10, and passes). The 43 full layers' densities were 27% off, which misses. On metals the outcome was right for 42 of 43 molecules that react on heating, and 18 of 27 that leave whole, which misses. Another 5 of its slowest cases hadn't ended. No rate was checked for a precursor of Mo, Ru or Hf, on a native oxide, or for any precursor on a layer. The SiO₂ slab isn't in its lowest form. The values here count from the slab as it was prepared, unless they say otherwise.", "definitions": "Energies are electronic ones, in eV, with no zero-point term. A binding energy, a top and a reaction energy count from the surface and the molecule apart, and are negative where they lie lower. A reaction's top is its highest saddle, or what stands in for one, and its products may lie higher still. Its barrier is that top above the whole molecule's bound state, as it's given. No barrier was searched between that state and the gas or a path's start, so the desorption barrier is taken as the binding's size. A reaction's values are those of the site where its path was followed, and its product may lie lower at another. A table of the fastest reaction's rates takes each method's own fastest at each temperature. But on a layer each reaction's way in from the gas was followed too, and gives the top where it's the harder step. A layer's loss counts from the intact layer, with any co-reactant apart. It's that of one of the better-held molecules, so a weaker one may go sooner, and the last ones later. A method that has no value for it is given r²SCAN+rVV10's in the fates. Those and the uptakes are a freshly dosed layer's, before any co-reactant. A star marks what is bound to the surface, and ·H a molecule or ligand that has taken up a hydrogen.", "rates": {"about": "Rates are by transition-state theory, from each named method's energies on r²SCAN+rVV10's structures, with a value for each temperature. The spread is the range of the methods' logarithms. rev-vdW-DF2 and optB88-vdW are close kin, so their agreement shows little. Gases are ideal, with their translation, rigid rotation, symmetry number and spin. Calculated vibrations are r²SCAN+rVV10's harmonic ones, of the whole molecule and of the surface's light atoms that it engages. A small imaginary one counts as real, and any under 50 cm⁻¹ is raised to that. Estimated vibrations come from a rule of ours, which turns a gas's rigid motions into soft vibrations and is fitted to calculated ones, so their prefactors are only typical ones. On 919 calculated states, most of them outside that fit, it misses the free energy's thermal part by 12% on average (about 13-fold in a rate at 280 °C), and by far more with bulky ligands, so it's shifted to match a like calculated state where there is one. For a bulky precursor that is bonded or reacting on an insulator's layer, that shift instead comes from fits of ours to how tightly its structure is held, made on about 4,000 calculated states. With each face left out in turn, they miss those states' thermal part by 5% on average (about threefold in a rate at 250 °C). They're less sure in the most crowded states, and at a top that is no saddle. Every site is taken to cover 0.2 nm², to match the calculated one, to ignore its neighbours and to trap each molecule that strikes it while it's empty. Desorption follows from that by detailed balance. “At once” marks a constant over kT/h, about 10¹³ s⁻¹, where this theory fails and no spread is given. A reaction's rate is how fast an unreacted site is converted for good, if that were its only reaction. A product can fall back until its by-product leaves, or until a further step uses it up, which is assumed to take a second. Only the time that a site spends unreacted is counted, so a rate can exceed that step's. A reaction with no barrier, whose product lies below the bound molecule, is taken straight from the gas, with no wait as that molecule, so its rate is an upper limit. A layer's group that leaves as a molecule counts as lost only once it's in the gas. An H atom that splits off an arriving molecule on a metal is assumed not to return. The rate includes the wait for a molecule, so it can't exceed the collisions, and methods that all reach that limit may still differ on the barrier. Tunnelling, other conformers and a weakly bound molecule's free gliding are left out, so the spread isn't the whole error. These are single steps on an ideal face, and not rates of growth.", "celsius": [150, 250, 350], "pressures_Pa": {"precursor": 10, "inhibitor": 100, "co-reactant": 100}}, "surfaces": {"Cu(111)": {"is": "bare Cu(111)", "work_function_eV": {"r²SCAN+rVV10": 4.93}}, "SiO₂": {"is": "amorphous SiO₂ with 4.1 OH per nm²", "note": "This is one patch of 1.5 nm² of one glass, whose sites differ from each other and from other patches'. It has strained small rings, and hollows about 5 Å deep.", "its_form_here": "These are the values of another form of the surface, 0.02 eV below the prepared one in r²SCAN+rVV10, to which it relaxed once a molecule was taken off.", "slab's_band_edges_from_the_vacuum_eV": {"r²SCAN+rVV10": {"highest_filled": -7.92, "lowest_empty": -1.73}, "HSE06-D3(BJ)": {"highest_filled": -8.86, "lowest_empty": -1.55}}}}, "precursor_on_the_clean_surfaces": {"Cu(111)": {"cell": "0.88 nm², 64 atoms before the gas, 4×4 k-points and 540 eV", "whole_molecule": {"held_by": "1 bond between its O and the face's Cu and 3 bonds between its Al and the face's Cu", "shortest_distances_Å": {"its O to the face's Cu": 2.02, "its Al to the face's Cu": 2.65}, "its_most_stretched_bond": "Al–O, by 6%", "bader_charge_of_the_bound_molecule_e": 0.03, "binding_energy_eV": {"r²SCAN+rVV10": -1.56, "rev-vdW-DF2": -1.14, "optB88-vdW": -1.29, "spread": "0.42 eV (27%)"}, "vibrations": "calculated", "desorption": {"log10_prefactor_per_second_at_250_C": 18.3, "log10_rate_constant_per_second": {"r²SCAN+rVV10": [0.4, 3.8, 6.1], "rev-vdW-DF2": [5.3, 7.8, 9.5], "optB88-vdW": [6.4, 8.3]}}}, "fastest_reaction_by_r²SCAN+rVV10_at_250_C": {"equation": "AlMe₂(OiPr) → C₅H₁₂AlO* + H*, by C–H scission", "doubts": ["Some of these results are doubtful; see the notes after them."], "sort": "scission of one of its C–H bonds", "lengths_at_its_top_Å": {"C–H, parting": 1.71}, "bader_charge_of_the_gas's_atoms_at_its_end_e": 0.25, "reaction_energy_eV": {"r²SCAN+rVV10": -0.97, "rev-vdW-DF2": -0.57, "optB88-vdW": -0.64, "spread": "0.40 eV (41%)"}, "vibrations": "calculated", "log10_prefactor_per_second_at_250_C": 12.8, "notes_on_the_results": {"doubts": ["By r²SCAN+rVV10 at 250 °C its H could return within a second, so its rate holds only if that H is carried off."]}}, "other_reactions": [{"equation": "AlMe₂(OiPr) → AlMe(OiPr)* + Me*", "r²SCAN+rVV10": {"reaction_energy_eV": -1.48}, "notes_on_the_results": {"doubts": ["At 250 °C its product mostly falls back."]}}, {"equation": "AlMe₂(OiPr) → AlMe₂* + OiPr*", "r²SCAN+rVV10": {"reaction_energy_eV": -0.96}, "notes_on_the_results": {"doubts": ["At 250 °C its product mostly falls back."]}}]}, "SiO₂": {"cell": "1.45 nm², 101 atoms before the gas, 1×1 k-points and 540 eV", "whole_molecule": {"held_by": "1 bond between its Al and the face's O and 1 hydrogen bond between its O and the face's H", "shortest_distances_Å": {"its Al to the face's O": 1.99, "its O to the face's H": 1.37}, "its_most_stretched_bond": "Al–O, by 5%", "bader_charge_of_the_bound_molecule_e": 0.12, "binding_energy_eV": {"r²SCAN+rVV10": -1.82, "rev-vdW-DF2": -1.62, "optB88-vdW": -1.93, "HSE06-D3(BJ)": -1.81, "ωB97M-V": -1.75, "spread": "0.31 eV (17%)"}, "vibrations": "calculated", "desorption": {"log10_prefactor_per_second_at_250_C": 20.6, "log10_rate_constant_per_second": {"r²SCAN+rVV10": [-0.5, 6.3], "rev-vdW-DF2": [2.0, 5.5, 7.9], "optB88-vdW": [-1.8, 2.5, 5.4], "HSE06-D3(BJ)": [-0.4, 6.3], "ωB97M-V": [0.4, 4.2, 6.9]}}}, "fastest_reaction_by_r²SCAN+rVV10_at_250_C": {"equation": "O–H* + AlMe₂(OiPr) → O–AlMe₂* + iPrOH", "doubts": ["Some of these results are doubtful; see the notes after them."], "sort": "exchange of its OiPr with the face's O–H", "reaction_energy_with_the_by_product_in_the_gas_eV": {"r²SCAN+rVV10": -1.16, "rev-vdW-DF2": -0.99, "optB88-vdW": -1.08, "HSE06-D3(BJ)": -1.17, "ωB97M-V": -1.14, "spread": "0.18 eV (16%)"}, "desorption_barrier_of_the_by_product_eV": {"r²SCAN+rVV10": 0.92, "rev-vdW-DF2": 0.85, "optB88-vdW": 0.93, "HSE06-D3(BJ)": 0.87, "ωB97M-V": 0.87, "spread": "0.08 eV (9%)"}, "vibrations": "calculated", "notes_on_the_results": {"doubts": ["No barrier was found on the path to its product, so its rate is an upper limit."]}}, "other_reactions": [{"equation": "O–H* + AlMe₂(OiPr) → O–AlMe(OiPr)* + CH₄", "r²SCAN+rVV10": {"reaction_energy_with_the_by_product_in_the_gas_eV": -3.22}}, {"equation": "AlMe₂(OiPr) → AlC₄H₁₀O* + CH₃*", "r²SCAN+rVV10": {"reaction_energy_eV": -2.13}}]}}, "inhibitor_on_the_clean_surfaces": {"Cu(111)": {"cell": "0.88 nm², 64 atoms before the gas, 4×4 k-points and 510 eV", "whole_molecule": {"held_by": "no bond or hydrogen bond, going by distances", "shortest_distances_Å": {"its N to the face's Cu": 2.36}, "its_most_stretched_bond": "Si–N, by 4%", "bader_charge_of_the_bound_molecule_e": 0.0, "binding_energy_eV": {"r²SCAN+rVV10": -0.93, "rev-vdW-DF2": -0.66, "optB88-vdW": -0.81, "spread": "0.27 eV (29%)"}, "vibrations": "calculated", "desorption": {"log10_prefactor_per_second_at_250_C": 18.0, "log10_rate_constant_per_second": {"r²SCAN+rVV10": [7.8, 9.7, 11.0], "rev-vdW-DF2": [11.0, 12.4, "at once"], "optB88-vdW": [9.2, 10.9, 12.0], "spread": [3.2, 2.7, null]}}}, "fastest_reaction_by_r²SCAN+rVV10_at_250_C": {"equation": "SiMe₃(NMe₂) → C₅H₁₄NSi* + H*, by C–H scission", "doubts": ["Some of these results are doubtful; see the notes after them."], "sort": "scission of one of its C–H bonds", "lengths_at_its_top_Å": {"C–H, parting": 2.1}, "bader_charge_of_the_gas's_atoms_at_its_end_e": -0.26, "reaction_energy_eV": {"r²SCAN+rVV10": -0.37, "rev-vdW-DF2": -0.09, "optB88-vdW": -0.17, "spread": "0.28 eV (76%)"}, "vibrations": "calculated", "log10_prefactor_per_second_at_250_C": 13.2, "notes_on_the_results": {"doubts": ["By r²SCAN+rVV10 at 250 °C its H could return within a second, so its rate holds only if that H is carried off."]}}, "other_reactions": [{"equation": "SiMe₃(NMe₂) → SiMe₃* + NMe₂*", "r²SCAN+rVV10": {"reaction_energy_eV": -0.45}}]}, "SiO₂": {"cell": "1.45 nm², 101 atoms before the gas, 1×1 k-points and 540 eV", "whole_molecule": {"held_by": "1 hydrogen bond between its N and the face's H", "shortest_distances_Å": {"its N to the face's H": 1.61}, "its_most_stretched_bond": "Si–N, by 3%", "bader_charge_of_the_bound_molecule_e": 0.12, "binding_energy_eV": {"r²SCAN+rVV10": -1.08, "rev-vdW-DF2": -1.06, "optB88-vdW": -1.3, "HSE06-D3(BJ)": -1.18, "ωB97M-V": -1.06, "spread": "0.24 eV (22%)"}, "vibrations": "calculated", "desorption": {"log10_prefactor_per_second_at_250_C": 18.4, "log10_rate_constant_per_second": {"r²SCAN+rVV10": [6.5, 8.8, 10.3], "rev-vdW-DF2": [6.8, 9.0, 10.5], "optB88-vdW": [4.0, 6.7, 8.6], "HSE06-D3(BJ)": [5.4, 7.9, 9.6], "ωB97M-V": [6.9, 9.1, 10.6], "spread": [2.9, 2.4, 2.0]}}}, "fastest_reaction_by_r²SCAN+rVV10_at_250_C": {"equation": "O–H* + SiMe₃(NMe₂) → O–SiMe₃* + HNMe₂", "doubts": ["Some of these results are doubtful; see the notes after them."], "sort": "exchange of its NMe₂ with the face's O–H", "lengths_at_its_top_Å": {"O–H, parting": 2.16, "H–N, forming": 1.02, "Si–O, forming": 1.93}, "reaction_energy_with_the_by_product_in_the_gas_eV": {"r²SCAN+rVV10": -0.99, "rev-vdW-DF2": -0.92, "optB88-vdW": -1.02, "HSE06-D3(BJ)": -1.01, "ωB97M-V": -1.0, "spread": "0.10 eV (10%)"}, "desorption_barrier_of_the_by_product_eV": {"r²SCAN+rVV10": 0.51, "rev-vdW-DF2": 0.47, "optB88-vdW": 0.66, "HSE06-D3(BJ)": 0.54, "ωB97M-V": 0.54, "spread": "0.19 eV (37%)"}, "vibrations": "calculated", "log10_prefactor_per_second_at_250_C": 12.1, "notes_on_the_results": {"doubts": ["An approximate top stands in for its transition state, so its rate is rough.", "Its top is a saddle that a separate search of ours found, and wasn't converged again here."]}}}}, "inhibitor_layers": {"Cu(111)": {"form": "a layer of SiC₅H₁₄N from SiMe₃(NMe₂), held by C–Cu bonds (SiMe₃(NMe₂) → SiC₅H₁₄N* + ½ H₂)", "height_Å": 6.2, "bonds_to_the_face": {"C–Cu": {"for_each_molecule": 1.5, "mean_Å": 2.17}, "N–Cu": {"for_each_molecule": 0.2, "mean_Å": 2.19}}, "share_of_the_face_hidden_from_above": 0.98, "widest_opening_from_above_Å": 0.5, "widest_opening_with_one_missing_Å": 5.2, "energy_of_adding_the_first_eV": {"r²SCAN+rVV10": -0.1, "rev-vdW-DF2": 0.21, "optB88-vdW": 0.15, "spread": "0.31 eV (310%)"}, "notes_on_the_results": {"doubts": ["By r²SCAN+rVV10 this form wouldn't be taken up in 100 s at 100 Pa and then stay for a second, between 100 and 300 °C, so the layer may not form.", "At 200 °C, with the inhibitor at 100 Pa and what it gives off at 0.1 Pa, this layer's free energy is about 2.2 eV a cell above that of the clean face, by r²SCAN+rVV10 and a lone molecule's thermal terms. So it would fill only with more of the inhibitor, or less of that gas."]}}, "SiO₂": {"form": "a layer of SiC₃H₉ from SiMe₃(NMe₂), held by Si–O bonds, in place of some of the face's H (SiMe₃(NMe₂) + H* → SiC₃H₉* + C₂H₇N)", "molecules_in_the_cell": 4, "molecules_per_nm2": 2.8, "height_Å": 3.1, "bonds_to_the_face": {"Si–O": {"for_each_molecule": 1.0, "mean_Å": 1.67}}, "widest_opening_from_above_Å": 3.2, "widest_opening_with_one_missing_Å": 5.1, "face's_protons_left_in_the_cell": {"O–H": 2}, "energy_of_adding_the_first_eV": {"r²SCAN+rVV10": -1.06, "rev-vdW-DF2": -0.97, "optB88-vdW": -1.11, "HSE06-D3(BJ)": -1.12, "ωB97M-V": -1.06, "spread": "0.15 eV (14%)"}, "loss_by_heat": {"equation": "C₃H₉OSi* + H* → C₃H₁₀OSi", "doubts": ["Some of these results are doubtful; see the notes after them."], "reaction_energy_with_the_by_product_in_the_gas_eV": {"r²SCAN+rVV10": 2.16, "rev-vdW-DF2": 1.95, "optB88-vdW": 2.21, "HSE06-D3(BJ)": 2.31, "ωB97M-V": 2.17, "spread": "0.36 eV (17%)"}, "vibrations": "calculated and estimated", "log10_rate_per_molecule_per_second": {"r²SCAN+rVV10": [-5.6, -1.4, 1.1], "rev-vdW-DF2": [-3.7, -0.4, 1.9], "optB88-vdW": [-6.0, -1.5, 1.2], "HSE06-D3(BJ)": [-7.2, -2.5, 0.2], "ωB97M-V": [-5.7, -1.7, 0.8], "spread": [3.5, 2.1, 1.7]}, "notes_on_the_results": {"doubts": ["Its top has no imaginary vibration among the atoms that were moved, so it's very flat, or needs more of the face to move.", "A path with a saddle 0.28 eV lower was passed over, for its poorer product or its other stages.", "The step C₃H₉OSi* + H* → C₃H₁₀OSi uses up a cell's 2 remaining acidic H, so by itself it can take at most 2 of its 4 molecules, and only thins the layer.", "The layer is crowded, in that its weakest molecule gains 0.4 eV less than a lone one in r²SCAN+rVV10. Any one molecule's loss can relieve that, so a fast loss may only thin the layer."]}}, "loss_by_H₂O": {"equation": "C₃H₉Si* + H₂O → C₃H₁₀OSi + H*", "doubts": ["Some of these results are doubtful; see the notes after them."], "reaction_energy_with_the_by_product_in_the_gas_eV": {"rev-vdW-DF2": 0.29, "optB88-vdW": 0.51, "HSE06-D3(BJ)": 0.46, "ωB97M-V": 0.45}, "vibrations": "calculated", "log10_rate_per_molecule_per_second": {"rev-vdW-DF2": [-12.5, -9.8], "HSE06-D3(BJ)": [-14.0, -11.0, -9.0], "ωB97M-V": [-13.4, -10.5, -8.6]}, "notes_on_the_results": {"doubts": ["The layer is crowded, in that its weakest molecule gains 0.4 eV less than a lone one in r²SCAN+rVV10. Any one molecule's loss can relieve that, so a fast loss may only thin the layer."]}}}}, "precursor_on_a_full_layer": {"Cu(111)": "It wasn't calculated, since this layer isn't shown to stay at any of these temperatures, by any of the methods.", "SiO₂": {"note": "These take the layer as given, though r²SCAN+rVV10 doesn't show it to stay at 350 °C.", "cell": "1.45 nm², with 149 atoms in the slab and its layer, 1×1 k-points and a cutoff of 540 eV", "not_searched": ["The clean face's reaction AlMe₂(OiPr) → AlC₄H₁₀O* + CH₃* wasn't searched here."], "whole_molecule": {"held_by": "no bond or hydrogen bond, going by distances", "shortest_distances_Å": {"its Al to an inhibitor's C": 2.76}, "height_of_its_Al_above_the_undisturbed_layer's_highest_heavy_atom_Å": -0.1, "bader_charge_of_the_bound_molecule_e": 0.01, "binding_energy_eV": {"r²SCAN+rVV10": -0.66, "rev-vdW-DF2": -0.52, "optB88-vdW": -0.81, "HSE06-D3(BJ)": -0.7, "ωB97M-V": -0.75, "spread": "0.29 eV (44%)"}, "vibrations": "estimated", "desorption": {"log10_prefactor_per_second_at_250_C": 17.6, "log10_rate_constant_per_second": {"r²SCAN+rVV10": [11.0, 12.3, 13.1], "rev-vdW-DF2": [12.7, "at once", "at once"], "optB88-vdW": [9.2, 10.8, 11.9], "HSE06-D3(BJ)": [10.5, 11.9, 12.8], "ωB97M-V": [10.0, 11.5, 12.4], "spread": [3.5, null, null]}}}, "fastest_reaction_by_r²SCAN+rVV10_at_250_C": {"equation": "O–H* + AlMe₂(OiPr) → O–AlMe₂* + iPrOH", "sort": "exchange of its OiPr with the face's O–H", "lengths_at_its_top_Å": {"O–H, parting": 1.24, "H–O, forming": 1.17, "Al–O, forming": 2.3}, "desorption_barrier_of_the_by_product_eV": {"r²SCAN+rVV10": 0.22, "rev-vdW-DF2": 0.11, "optB88-vdW": 0.28, "HSE06-D3(BJ)": 0.12, "ωB97M-V": 0.29, "spread": "0.18 eV (82%)"}, "vibrations": "calculated and estimated", "log10_prefactor_per_second_at_250_C": 9.0}, "other_reactions": [{"equation": "O–H* + AlMe₂(OiPr) → O–AlMe(OiPr)* + CH₄"}, {"equation": "O–[C₃H₉Si]* + AlMe₂(OiPr) → O–AlMe(OiPr)* + [C₃H₉Si]Me, where the inhibitor's group is in square brackets"}]}}, "precursor_on_a_layer_with_one_molecule_missing": {"Cu(111)": "It wasn't calculated, since this layer isn't shown to stay at any of these temperatures, by any of the methods.", "SiO₂": {"note": "These take the layer as given, though r²SCAN+rVV10 doesn't show it to stay at 350 °C.", "cell": "1.45 nm², with 137 atoms in the slab and its layer, 1×1 k-points and a cutoff of 540 eV", "not_searched": ["The clean face's reaction AlMe₂(OiPr) → AlC₄H₁₀O* + CH₃* wasn't searched here."], "whole_molecule": {"held_by": "bonding of its Al to the face's O", "shortest_distances_Å": {"its Al to the face's O": 1.99}, "height_of_its_Al_above_the_undisturbed_layer's_highest_heavy_atom_Å": -0.2, "bader_charge_of_the_bound_molecule_e": 0.03, "binding_energy_eV": {"r²SCAN+rVV10": -1.11, "rev-vdW-DF2": -0.9, "optB88-vdW": -1.19, "HSE06-D3(BJ)": -1.11, "ωB97M-V": -1.15, "spread": "0.29 eV (26%)"}, "vibrations": "estimated", "desorption": {"log10_prefactor_per_second_at_250_C": 19.6, "log10_rate_constant_per_second": {"r²SCAN+rVV10": [7.8, 10.1, 11.6], "rev-vdW-DF2": [10.2, 12.1, "at once"], "optB88-vdW": [6.9, 9.3, 11.0], "HSE06-D3(BJ)": [7.8, 10.1, 11.6], "ωB97M-V": [7.4, 9.7, 11.3], "spread": [3.3, 2.8, null]}}}, "other_reactions": [{"equation": "O–H* + AlMe₂(OiPr) → O–AlMe(OiPr)* + CH₄", "doubts": ["Some of these results are doubtful; see the notes after them."], "r²SCAN+rVV10": {"reaction_energy_with_the_by_product_in_the_gas_eV": -2.03}, "notes_on_the_results": {"doubts": ["Its saddle wasn't followed down to the reactants and the products."]}}, {"equation": "O–[C₃H₉Si]* + AlMe₂(OiPr) → O–AlMe(OiPr)* + [C₃H₉Si]Me, where the inhibitor's group is in square brackets", "r²SCAN+rVV10": {"reaction_energy_with_the_by_product_in_the_gas_eV": -1.34}}]}}, "comparison": {"about": "These are calculated steps on ideal slabs, and no forecast of whether or where a film grows, even where the methods agree. A rule that we built on such steps called 22 of 50 published cases of selective deposition rightly (44%), where always saying “no selectivity” gets 25. What follows comes from the same states as the rates above. The precursor's uptake is how often an empty site gains it for at least a second. Where the bound molecule stays that long, every collision is assumed to count, less any that a calculated saddle before that state turns back. Otherwise it's the collisions times the chance of its likeliest reaction that leaves its central atom there. It has a range where a product can fall back or carry that atom off, or where the whole molecule, if it ignored its neighbours, would fill most sites but leaves within a second, as the further step that uses that state up takes a second or no time. Where r²SCAN+rVV10 has a by-product leave within that second, its calculated exit is the further step, and gives no range. By our own criterion the inhibitor stays where a lone molecule takes the layer's form within 100 s at 100 Pa, and then can't return to the gas within a second. A form that loses an H to a metal, or an acidic one to a bare metallic nitride's N or a metal's adsorbed O (whose hop to the metal is assumed), stays instead unless it's over 0.2 eV uphill in free energy, with that H adsorbed or gone as H₂ at 0.1 Pa, and always where we lack the H's energy. The layer is then taken to be complete, unless heat removes one of its molecules, or takes one over the top of a scission on a metal (other than a β hydrogen's), within a second, which may only thin it, and the precursor then has no rate. Nor has it where a form that wouldn't last crosses such a top, or loses one of two fragments other than H, sooner than it returns to the gas. Otherwise, where no form stays the surface is taken to be clean, though a few molecules may still break there, and where only another form does, whose layer wasn't calculated, the precursor has no rate. A layer is full by our own cut-off on what a further molecule gains, and a missing molecule's site is as it was before the inhibitor came. Further bonds, cross-links and reactions of a molecule's leftover ligands are left out, and only a few sorts of loss were searched. A form that has given off a by-product is assumed not to return, though on a hydroxylated oxide it might, by taking a neighbouring OH's proton.", "the_inhibitor's_fate": {"Cu(111)": {"r²SCAN+rVV10": ["doesn't stay", "doesn't stay", "doesn't stay"], "rev-vdW-DF2": ["doesn't stay", "doesn't stay", "doesn't stay"], "optB88-vdW": ["doesn't stay", "doesn't stay", "doesn't stay"]}, "SiO₂": {"r²SCAN+rVV10": ["stays", "stays", "is thinned by heat"], "rev-vdW-DF2": ["stays", "stays", "is thinned by heat"], "optB88-vdW": ["stays", "stays", "is thinned by heat"], "HSE06-D3(BJ)": ["stays", "stays", "is thinned by heat"], "ωB97M-V": ["stays", "stays", "is thinned by heat"]}}, "log10_of_the_precursor's_uptake_on_Cu(111)_over_that_on_SiO₂": {"without the inhibitor": {"r²SCAN+rVV10": [0.0, 0.0, 0.0], "rev-vdW-DF2": [-0.4, "-1.3 to -0.1", "-1.9 to -0.4"], "optB88-vdW": [-0.1, -0.6, "-1.3 to -0.2"], "spread": [0.4, 1.3, 1.9]}}, "at_250_C": {"the inhibitor": "By r²SCAN+rVV10, on Cu(111) the inhibitor doesn't stay, and on SiO₂ it stays. On SiO₂ the inhibitor's own barrier is rough, as its top is no saddle. On SiO₂ heat removes a better-held molecule of the layer in very roughly 10^1 s (C₃H₉OSi* + H* → C₃H₁₀OSi, +2.2 eV), but that uses up the acidic H, and so only thins it. What that leaves can differ from the calculated gap. On SiO₂ one more molecule would still lower the free energy, by about 0.5 eV. On SiO₂ our full layer is denser than most measured trimethylsilyl layers on silica, so a real one may block far less.", "without the inhibitor": "By r²SCAN+rVV10, on Cu(111) the precursor is taken up by reacting (AlMe₂(OiPr) → C₅H₁₂AlO* + H*, by C–H scission), at about 10^4 s⁻¹. On Cu(111) that holds only if the H that it loses doesn't return. On SiO₂ the precursor is taken up by reacting (O–H* + AlMe₂(OiPr) → O–AlMe₂* + iPrOH), at about 10^4 s⁻¹. On SiO₂ DFT didn't search for a barrier on the way to that path's start, so the rate may be too high. Its calculated uptake is within tenfold on the two by r²SCAN+rVV10 and optB88-vdW, but left undecided between the two by rev-vdW-DF2. It's over 1 s⁻¹ on both by all 3 methods."}}, "run_times": {"about": "Measured hours of all the calculations that this pair draws on, most of which other records share. A card is a GPU.", "programs": ["dft", "dft", "PET-MAD-S 1.6.0", "simple-dftd3 1.7"], "r²SCAN+rVV10": {"core_hours": 1012.88}, "rev-vdW-DF2": {"core_hours": 101.58}, "optB88-vdW": {"core_hours": 95.82}, "HSE06-D3(BJ)": {"core_hours": 65.44, "card_hours": 0.16}, "ωB97M-V": {"core_hours": 112.55, "card_hours": 0.29}, "searches, and other runs": {"core_hours": 481.61, "card_hours": 0.22}}}